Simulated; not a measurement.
{"formula": "Cs2CeGe2O6", "space_group": "R-3m", "property": "electric field gradients and quadrupole couplings", "method": {"name": "r²SCAN+U (U = 1 eV on Ce)", "program": "dft", "known_error": "In our tests on 74 crystals, none a known magnet or with a U, 83 quadrupole couplings lay typically 10% from the measured ones, but small ones can be far off, and in four salts with nearly degenerate d orbitals Fe's Mössbauer splittings were mostly 1.6 to 3 times too large."}, "notes": ["The gradients are for atoms at rest. Vzz is the tensor's principal value of largest size. A coupling is the size of eQVzz/h, for the isotope's tabulated quadrupole moment Q (Stone, IAEA, INDC(NDS)-0833, 2021).", "Spin–orbit coupling is left out, which can move the gradients at and beside Ce. In our tests it moved some heavy elements' by next to nothing, and Bi's in Bi₂Se₃ by over half.", "The remaining notes are on the crystal's structure and ground state.", "In our tests on UO₂, CeO₂ and CeF₃, the gap in r²SCAN+U was about 1 to 3 eV too narrow (against the measured gaps in Chen and Kaltsoyannis, J. Phys. Chem. C 126, 11426, 2022; Lukens et al., Chemical Science, 2023; and Itoh et al., Journal of Luminescence, 2009)."], "structure": {"cell": {"a": 6.147, "c": 18.333}, "sites": [["Cs", "6c", 0, 0, 0.2253], ["Ce", "3a", 0, 0, 0], ["Ge", "6c", 0, 0, 0.4329], ["O", "18h", 0.1576, 0.8424, 0.5977]], "relaxed_in": "r²SCAN+U (U = 1 eV on Ce)", "starting_structure": "a calculated one from the Alexandria database"}, "values": {"sites": {"Cs": {"Vzz_1e21_V_per_m2": 5.93, "asymmetry": 0.0, "isotope": "133Cs", "quadrupole_coupling_size_MHz": 0.492, "highest_NQR_line_MHz": 0.105}, "Ce": {"Vzz_1e21_V_per_m2": 9.12, "asymmetry": 0.0}, "Ge": {"Vzz_1e21_V_per_m2": -1.86, "asymmetry": 0.0, "isotope": "73Ge", "quadrupole_coupling_size_MHz": 8.79, "highest_NQR_line_MHz": 1.47}, "O": {"Vzz_1e21_V_per_m2": 8.48, "asymmetry": 0.14, "Vzz_axis": "towards a neighbouring Ge", "isotope": "17O", "quadrupole_coupling_size_MHz": 5.25, "highest_NQR_line_MHz": 1.57}}}, "ground_state": {"method": "r²SCAN+U", "program": "dft", "energy_above_hull_meV_per_atom": 17, "magnetic_order": "none"}, "notes_on_the_results": {"notes": ["Among the atoms of O, Vzz lies along 3 different directions.", "By Löwdin's projections, O's p orbital along the axis of Vzz holds 1.50 electrons, and the two across it 1.73 each on average. These counts move charge from anions to cations, so they compare only between sites with like neighbours, and to about 0.03 electron. In our tests such counts followed large changes of a gradient, but not always those of about 10%."]}, "run_times": {"this_property": ["r²SCAN+U single point with electric field gradients (11 atoms, 200 k-points): 18 s on 4 vCPUs (Intel Xeon).", "r²SCAN+U single point (11 atoms, 200 k-points): 22 s on 4 vCPUs (Intel Xeon).", "Together these used 2.7 vCPU-minutes."]}}